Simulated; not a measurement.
{"formula": "CuCr2PaO8", "space_group": "I-4m2", "property": "altermagnetism and spin splitting", "method": {"name": "r²SCAN+U (U = 3 eV on Cu and 1 eV on Cr)", "program": "our DFT code", "known_error": "Its classing of a given order agreed with a second analysis for all 137 antiferromagnets in our tests, so it is as sure as the calculated order and structure."}, "notes": ["The values leave out spin–orbit coupling.", "The remaining notes are on the crystal's structure and ground state.", "Few compounds of Pa have been made, so a missing competing phase is likelier than usual.", "r²SCAN+U can choose the wrong magnetic order, or give one to a crystal that really has none."], "values": {"is_altermagnet": false, "largest_spin_moment_within_a_sphere_μB": 1.44}, "structure": {"cell": {"a": 6.893, "c": 6.43}, "sites": [["Cu", "2a", 0, 0, 0], ["Cr", "2b", 0, 0, 0.5], ["Cr", "2c", 0, 0.5, 0.25], ["Pa", "2d", 0, 0.5, 0.75], ["O", "8i", 0.2032, 0, 0.3372], ["O", "8i", 0.3126, 0, 0.9113]], "relaxed_in": "r²SCAN+U (U = 3 eV on Cu and 1 eV on Cr)", "starting_structure": "a calculated one from the Alexandria database"}, "ground_state": {"method": "r²SCAN+U", "program": "our DFT code", "energy_above_hull_meV_per_atom": 155, "magnetic_order": "antiferromagnetic"}, "repeats": [{"of": "an analysis of altermagnetism", "report": ["VASP calculated it again in r²SCAN+U, from its magnetic order and with no atom moved. The largest moment in an atom's sphere is 1.45 μB, where it was 1.44.", "Spin symmetry: it isn't an altermagnet, since a translation takes one spin's atoms to the other's, which makes the two spins' bands the same at every k-point. None of the orders that the ground state searched is one.", "VASP made no search of its own for magnetic orders."], "run_times": {"this_calculation": ["Our DFT code, r²SCAN+U single point, 3 runs (24 atoms, spin-polarised): from 33 s to 42 s (both of those: 36 k-points) on 4 vCPUs (Intel Xeon), summing to 1.9 min.", "Our DFT code, r²SCAN+U single point (24 atoms, 128 k-points, spin-polarised): 28 s on 16 vCPUs (Intel Xeon).", "Our DFT code, r²SCAN+U search for the lowest filling of the orbitals, 2 runs (24 atoms, 3×3×3 k-mesh, spin-polarised, light settings): 40 to 59 s each on 4 vCPUs (Intel Xeon)."]}}], "notes_on_the_results": {"notes": ["In the calculated order, spins are opposed in all of the Cr1–Cr1 pairs at 5.84 Å and in none at 6.43 Å. An element's sites are numbered as they come in the structure. The real crystal's pattern can be another.", "It isn't an altermagnet, since a translation takes one spin's atoms to the other's, which makes the two spins' bands the same at every k-point. None of the orders that were searched is one.", "The remaining notes are on the crystal's structure and ground state.", "In our tests on oxides of tetravalent or pentavalent Cr, so narrow a gap in r²SCAN with a U was typically a quarter of HSE06's. So it may be several times too narrow, though the only one that we could set against measurement was too wide."]}}